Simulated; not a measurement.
{"formula": "SrZnF4", "space_group": "I4/mcm", "property": "effective masses", "method": {"name": "r²SCAN without spin–orbit coupling or phonons, as the bare bands' conductivity masses, averaged over each edge's carriers at 300 K", "program": "The DFT code and BoltzTraP2 26.3.1", "known_error": "We have no test on bands as narrow as its holes', whose masses depend strongly on the functional, and whose real carriers often hop as small polarons, while in our tests the electrons' masses of 12 semiconductors were 8% off HSE06's."}, "notes": ["A carrier's mass is the harmonic mean over directions.", "The distance to the next band is the least at one k-point, among the states within 0.1 eV of the edge.", "Coordinates of k are in the reciprocal axes of the conventional cell.", "The remaining notes are on the crystal's structure and ground state.", "The gap of a halide in r²SCAN is typically 25 to 35% too narrow, by our tests."], "caution": "The crystal's structure or ground state is in some doubt; see the notes after the results.", "values": {"electron_mass_mₑ": 0.59, "electron_density_of_states_mass_mₑ": 0.58, "effective_density_of_conduction_states_at_300_K_per_cm3": 1.1e+19, "conduction_bottom_at": "Γ", "distance_to_the_next_conduction_band_eV": 2.61, "hole_mass_mₑ": 4.4, "hole_masses_by_direction_mₑ": {"in the ab plane": 10, "along c": 2.0}, "hole_density_of_states_mass_mₑ": 12, "effective_density_of_valence_states_at_300_K_per_cm3": 9.9e+20, "valence_top_at": "zone-boundary point k = (0.5, 0.5, 0)", "distance_to_the_next_valence_band_eV": 0.0}, "structure": {"cell": {"a": 5.607, "c": 10.841}, "sites": [["Sr", "4a", 0, 0, 0.25], ["Zn", "4d", 0, 0.5, 0], ["F", "16l", 0.1802, 0.6802, 0.1223]], "relaxed_in": "r²SCAN", "starting_structure": "a calculated one from the Open Quantum Materials Database"}, "ground_state": {"method": "r²SCAN", "program": "dft", "energy_above_hull_meV_per_atom": 59, "magnetic_order": "none"}, "notes_on_the_results": {"notes": ["The remaining notes are on the crystal's structure and ground state.", "Another structure of this formula, one built by analogy with a form of BaZnF₄, in space group Cmc2_1, lies 44 meV per atom below the crystal.", "Another structure of this formula, a measured one (COD 1529059) in space group I4_1/a, lies 42 meV per atom below the crystal."]}, "run_times": {"this_property": ["r²SCAN single point with band energies (12 atoms, 75 k-points, bands at 38 k-points): 14 s on 4 vCPUs (Intel Xeon).", "r²SCAN single point with band energies, 4 runs (12 atoms, 75 k-points): from 6 s (bands at 237 k-points) to 9 s (bands at 212 k-points) on 16 vCPUs, summing to 31 s.", "BoltzTraP2, band interpolation and Boltzmann transport (12 atoms, 3 bands, 447 irreducible k-points): 4 s on 4 vCPUs (AMD EPYC).", "Together these used 9.5 vCPU-minutes."]}}